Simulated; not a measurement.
{"formula": "Nb6RuAu", "space_group": "Pm-3", "property": "optical response and colour of a metal", "method": {"name": "r²SCAN", "program": "dft", "known_error": "In our tests on 21 metals, its reflectance near 633 nm missed the measured one by 4 percentage points in the median, but by 19 to 28 in copper, TiN and AuAl₂, and in an earlier test by 38 in VN."}, "notes": ["The spectrum is that of independent particles, without local fields or spin–orbit coupling. The free electrons' damping isn't calculated, but taken as 0.1 eV. The transitions between bands are smeared by 0.1 eV, and their lifetimes, which would smooth peaks and dips, are left out.", "A reflectance is a flat surface's at normal incidence, and the colour is that of its mirror reflection in daylight. They and ε are means over polarisations. The film is free-standing and has that mean ε, and the sunlight is AM1.5G. The sphere is far smaller than the wavelength, and a value for a range is a mean over photon energy.", "The lowest plasmon is taken as the first energy at which ε₁ rises through zero with an ε₂ under 2, or under 5 if that zero is sharp. The strongest peak of energy loss can lie far higher. Over 8 eV ε₁ often grazes zero, so the plasmon can be many eV wide, and another zero could have counted. Its energy hasn't been tested against measurement."], "structure": {"cell": {"a": 5.178}, "sites": [["Nb", "6f", 0.2449, 0, 0.5], ["Ru", "1a", 0, 0, 0], ["Au", "1b", 0.5, 0.5, 0.5]], "relaxed_in": "r²SCAN", "starting_structure": "a calculated one, made by putting other elements into a structure from the Materials Project or the Crystallography Open Database and relaxing it with the learned potential PET-OMat"}, "values": {"unscreened_plasma_energy_of_free_electrons_eV": 3.12, "lowest_plasmon_eV": 15.52, "interband_onset_eV": null, "reflectance_percent": {"450 nm": 65, "550 nm": 67, "633 nm": 68, "650 nm": 68}, "permittivity_at_633_nm": {"ε1": -10, "ε2": 37}, "interband_ε2": {"0.5 eV": 134, "0.75 eV": 73, "1 eV": 64, "1.25 eV": 62, "1.5 eV": 53, "2 eV": 36, "3 eV": 19, "5 eV": 11}, "plasmonic_quality_−ε1/ε2_at_633_nm": 0.28, "colour_CIELAB": {"L*": 86, "a*": 0, "b*": 2, "C*": 2}, "sunlight_absorbed_by_an_opaque_piece_percent": 32, "daylight_through_a_10_nm_film_percent": 12, "absorption_of_a_small_sphere_in_water_um2_per_um3": {"400 to 700 nm": 9.9, "700 to 1350 nm": 2.6}, "mean_interband_ε2_from_800_to_2500_nm": 71}, "ground_state": {"method": "r²SCAN", "program": "dft", "energy_above_hull_meV_per_atom": 0, "magnetic_order": "none"}, "notes_on_the_results": {"notes": ["The DFT code found the electrons' ground state again for the spectrum, with its own PAW datasets, at the structure that an earlier build had relaxed. The spectrum's ε₁ includes, at each photon energy, the part from the empty bands above those that are summed, and from the atoms' cores where their datasets allow that.", "The mean ε₁ first rises through zero at 0.82 eV, but with an ε₂ of 71 that is too damped to count as a plasmon. The lowest zero that is sharp, or has little loss, is the plasmon at 15.52 eV.", "The mean ε₂ of the transitions between bands is already over 1 at 0.3 eV, the lowest energy that is looked at, so no onset is given. A clear window, in which it stays under 1 just above the plasmon, is looked for only where the plasmon lies under 5 eV.", "The absorption of a small sphere of it in water has no strong, clear peak between 0.5 and 5 eV, but rises to 50 μm² per μm³ by 5 eV. The sphere's plasmon needs ε₁ near −3.5 and a small ε₂."]}, "run_times": {"this_property": ["r²SCAN single point with independent-particle optics (8 atoms, 432 k-points, 78 empty bands, k·p interpolation between the k-points): 14 s on 16 vCPUs (Intel Xeon)."]}}